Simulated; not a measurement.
{"formula": "KGaH4", "space_group": "Pnma", "property": "point defect", "of": {"defect": "Sr on K's site"}, "method": {"name": "r²SCAN supercell at one k-point, searched from several starting structures in PBEsol, corrected for its size, and set against HSE06's band edges", "program": "VASP 6.6.1, with our DFT code for the band edges and the permittivity, and pydefect 0.10.1 for the correction"}, "notes": ["Charges from +1 to −3 were calculated, in a supercell of 96 atoms whose images lie 11.5 Å apart. There, at one mean-value k-point, away from Γ, VASP relaxed 20 defect structures with PBEsol, and then, with r²SCAN, the best at each charge that the defect held. A relaxation stops, often at its first step in the second functional, once it is predicted to gain under 4 meV more in the first or 8 meV in the second, and that gain is counted. One that runs out of steps may have up to 50 meV left. The size correction (after Kumagai and Oba) uses a static permittivity of 6.0 to 8.2 by axis.", "The remaining notes are on the crystal's structure and ground state.", "The gap in r²SCAN is typically 20 to 30% too narrow, by our tests."], "caution": "Some of these results are doubtful; see the notes after them.", "structure": {"cell": {"a": 8.944, "b": 5.511, "c": 7.213}, "sites": [["K", "4c", 0.1793, 0.25, 0.1651], ["Ga", "4c", 0.0668, 0.25, 0.6905], ["H", "4c", 0.1998, 0.25, 0.546], ["H", "4c", 0.4078, 0.25, 0.904], ["H", "8d", 0.0835, 0.0175, 0.8198]], "relaxed_in": "r²SCAN", "starting_structure": "a measured one, of the deuterated compound, from the Crystallography Open Database"}, "values": {"host_band_gap_eV": 6.24, "stable_charges": [1, -1, -3], "transition_levels": [{"charges": "+1/-1", "above_valence_band_eV": 4.92, "below_conduction_band_eV": 1.32}, {"charges": "-1/-3", "above_valence_band_eV": 5.96, "below_conduction_band_eV": 0.28}], "formation_energy_with_fermi_level_at_valence_band_top_eV": {"+1": -3.26, "0": 1.98, "-1": 6.58, "-2": 12.9, "-3": 18.5}, "formation_energy_with_fermi_level_in_mid_gap_eV": -0.14, "growth_for_these_energies": {"chemical_potentials_from_elements_at_0_K_eV": {"Sr": -1.68, "K": -0.62}, "in_equilibrium_with": ["solid KGaH₂ (structure by analogy)", "solid SrH₂ from the Materials Project", "solid SrGa₂H₂ from the Materials Project"]}, "capture_of_a_carrier": {"charge_before": -1, "captures": "hole", "zero_phonon_line_eV": 4.6, "relaxation_energy_eV": 1.67, "mean_phonon_energy_meV": null, "huang_rhys_factor": null, "classical_barrier_to_nonradiative_capture_eV": null, "emission_peak_if_radiative_eV": 2.93, "emission_width_at_300_K_eV": 0.83}}, "ground_state": {"method": "r²SCAN", "program": "our DFT code", "energy_above_hull_meV_per_atom": 0, "magnetic_order": "none"}, "notes_on_the_results": {"notes": ["Aligned by the mean electrostatic potential, HSE06's valence-band top lies 0.43 eV below r²SCAN's, and its conduction-band bottom 0.26 eV above r²SCAN's, whose gap is 5.54 eV with the supercell's settings. Unless it is said below, a deep level stays put while those edges move, so its depth changes by that edge's shift.", "The level (+1/−1) takes more than one electron at once (negative U), and there the charge 0 lies 0.32 eV higher. The level (−1/−3) takes more than one electron at once (negative U), and there the charge −2 lies 0.36 eV higher.", "At a charge of +1, it has 12 H at 2.53 to 3.26 Å, where K had 12 H at 2.75 to 3.34 Å. At a charge of −1, it has 10 H at 2.35 to 3.27 Å, where K had 12 H at 2.75 to 3.34 Å (of which 2 H are now 4.05 to 4.52 Å away), and lies 0.3 Å off the site, and 2 H atoms have moved 1.3 to 1.7 Å off their sites. At a charge of −3, it has 9 H at 2.36 to 3.02 Å, where K had 12 H at 2.75 to 3.34 Å (of which 3 H are now 3.74 to 4.09 Å away), and lies 0.7 Å off the site, and 4 H atoms have moved 1.1 to 1.4 Å off their sites.", "By these energies the crystal can't form from H₂ at 1000 K and 1 bar (−0.71 eV for H), so the growth that needs the least of that gas is taken, whether or not it is the best.", "At a charge of −1 the defect can capture a hole from the valence-band top, which frees 4.60 eV. The atoms then rearrange, by 11.6 amu^½ Å in mass-weighted distance, and give 1.67 eV to phonons, so the emission peaks at 2.93 eV. Of that relaxation, 0.35 eV is the correction for the cell's size, mostly for the ions' polarisation beyond it. The motion and its forces are only those within the cell. An atom moves by 1.5 Å or more, so that distance is too long if a like site lies nearer. By the forces that set off that motion, the phonons' mean energy is 62 meV, and so the Huang–Rhys factor is 27. That makes the band 0.76 eV wide at half its height in the cold, and 0.83 eV at 300 K. The two states' parabolas cross 1.3 eV up, which is the classical barrier to capture without light. Any error in HSE06's gap passes into these energies. This capture is at the level (0/−1), 4.60 eV above the valence-band top and 1.64 eV below the conduction-band bottom. That isn't among the levels above, since the state at a charge of 0 misses being stable by 0.32 eV where it comes nearest. In that state, with one unpaired electron and 47% of the atoms' spin on one Ga and one Sr, it has 12 H at 2.38 to 3.03 Å, where K had 12 H at 2.75 to 3.34 Å, and lies 0.3 Å off the site. One pair of parabolas doesn't describe so long a move, so the phonons' energy, the Huang–Rhys factor and the barrier can't be trusted. The hole is taken from its band's edge, though by this method it first traps itself in this crystal, by 1.75 eV, which would lower the zero-phonon line by as much. In our tests in GaN, this method's emission peaks were 0.15 to 0.9 eV too low.", "At a charge of −3 at least one starting structure didn't settle, or rearranged the whole cell, and is left out. That near the conduction-band bottom, and at so high a charge, (−1/−3) may not lie in the gap at all, given the error of the correction for the cell's size.", "With the Fermi level less than 3.26 eV above the valence-band top, or less than 0.08 eV below the conduction-band bottom, its energy is below zero, so it would form until it had pushed the Fermi level back.", "The size correction reaches 1.8 eV, so the energy at a charge of −3 is less sure. By this method, the last electron at a charge of −3 is bound hardly more deeply, if at all, than one that traps itself in the perfect crystal, which gains 0.67 eV with its self-interaction avoided. So it may belong or pass to the host, and that charge may not be stable. This Sr has its usual valence at a charge of +1, so at −1 and −3 the last electrons may be trapped on the host's atoms beside it. Only the nearest neighbours are listed, so longer bonds may be left out. HSE06 often makes so wide a gap too narrow, by a few tenths of an eV or, in the widest, by over 2 eV, so levels may lie further from one edge or both than is given, and one just inside the true gap may be missed. The edges' error also passes into the formation energies of charged states, and of those with a shallow or localised carrier.", "The remaining notes are on the crystal's structure and ground state.", "An estimate puts this formula's other structure higher. It rests on a stored DFT result in ABINIT's r²SCAN, shifted by a fit to the scale of our DFT code's r²SCAN. Only the shift depends on a structure that a learned potential relaxed."], "on_the_method": {"known_error": "Twenty donors' levels were 0.15 eV from measured ones on average, but the seven deeper than 0.1 eV were 0.4 off and the worst 1.4; formation energies were 0.5 eV off for Schottky and Frenkel pairs, nearly all in halides, and a like calculation of neutral oxygen vacancies was 0.8 eV off."}}, "run_times": {"this_property": ["Our DFT code, r²SCAN single point (24 atoms, 36 k-points): 10 s on 4 vCPUs (AMD EPYC).", "Our DFT code, HSE06 single point with band energies (24 atoms, 16 k-points, bands at 5 k-points): 77 s on 16 vCPUs (AMD EPYC).", "Our DFT code, r²SCAN single point with band energies (24 atoms, 64 k-points, bands at 4 k-points): 13 s on 4 vCPUs (AMD EPYC).", "Our DFT code, r²SCAN DFPT Γ-point phonons, permittivity and Born charges with their ground state (24 atoms, 36 k-points, further k-points of its own for the field's response): 31 s on 16 vCPUs (AMD EPYC).", "pydefect, finite-size charge corrections, 22 runs: 2 to 3 s each on 4 vCPUs, summing to 53 s.", "Its runs, timed or not, include those on the perfect crystal, and any on an element, but not those behind its hull of competing phases."]}}